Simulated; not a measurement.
{"formula": "MgTi2MnIr2Ga2", "space_group": "P-4m2", "property": "plasma frequency and Fermi velocity", "method": {"name": "r²SCAN", "program": "The DFT code and BoltzTraP2 26.3.1", "known_error": "In our tests on 28 metals, its plasma frequencies missed the measured ones by 13% in the median and were mostly too high, most of all in the magnets Fe and FeSn, at 1.7 and 2.6 times the measured."}, "notes": ["BoltzTraP2 interpolated the bands from 288 irreducible k-points. The sums over the Fermi surface are at 300 K, without spin–orbit coupling. The plasma frequency is Drude's, unscreened. All electrons are taken to have one mean free path λ, which isn't calculated. Correlations that make electrons heavier are left out.", "These are the figures of the magnetic order that is given, and can change much with that order.", "The remaining notes are on the crystal's structure and ground state.", "r²SCAN can give a metal moments that are too large, or that the real one lacks, and can choose the wrong order."], "caution": "Some of these results are doubtful; see the notes after them.", "values": {"plasma_frequency_eV": 0.41, "rms_fermi_velocity_1e5_m_per_s": 1.18, "resistivity_times_mean_free_path_1e-16_ohm_m2": 380, "lowest_plasma_frequency_eV": 0.21, "highest_plasma_frequency_eV": 0.48, "resistivity_times_mean_free_path_along_best_axis_1e-16_ohm_m2": 287, "resistivity_times_mean_free_path_along_worst_axis_1e-16_ohm_m2": null}, "structure": {"cell": {"a": 4.417, "c": 6.033}, "sites": [["Mg", "1a", 0, 0, 0], ["Ti", "2g", 0, 0.5, 0.2566], ["Mn", "1c", 0.5, 0.5, 0.5], ["Ir", "1b", 0.5, 0.5, 0], ["Ir", "1d", 0, 0, 0.5], ["Ga", "2g", 0, 0.5, 0.7451]], "relaxed_in": "r²SCAN", "starting_structure": "a calculated one from the Open Quantum Materials Database"}, "ground_state": {"method": "r²SCAN", "program": "dft", "energy_above_hull_meV_per_atom": 35, "magnetic_order": "antiferromagnetic"}, "notes_on_the_results": {"notes": ["The plasma frequency is 0.48 eV in the ab plane and 0.21 along c, with a root mean square of 0.41. On their own k-mesh, these sums have 0.068 states per eV and atom at the Fermi level.", "The resistivity times λ is 287 × 10⁻¹⁶ Ω m² in the ab plane and 1100 along c, with a harmonic mean of 380. A product of over 999 isn't given as a value, since it is only rough, and the k-mesh's noise can make it far too low.", "In this method it has few carriers, whose number rests on a slight overlap of the bands, so these figures are only rough."]}, "run_times": {"this_property": ["r²SCAN single point with band energies, 5 runs (16 atoms, 400 k-points, spin-polarised): from 33 s (bands at 46 k-points) to 1.7 min (bands at 320 k-points) on 16 vCPUs (AMD EPYC), summing to 5.9 min.", "BoltzTraP2, band interpolation and Boltzmann transport, 3 runs (16 atoms, 10 bands): from 4 s (46 irreducible k-points) to 5 s (288 irreducible k-points) on 4 vCPUs (AMD EPYC), summing to 14 s.", "Together these used 95 vCPU-minutes."]}}